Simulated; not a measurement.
{"material": "WSi₂ on In₂AsP(001)", "family": "semiconductors under one contact", "design": {"semiconductor": "In2AsP", "face": "(001)", "contact": "WSi2"}, "name": "WSi₂ on In₂AsP(001)", "semiconductor": "In2AsP", "semiconductor_face": "(001)", "contact": "WSi2", "contact_structure": "MoSi₂ type", "contact_space_group": "I4/mmm", "spin": "none, so any magnetic order is left out", "terminating_element": null, "segregated_element": null, "method": "Periodic cells of alternating semiconductor and contact, each with two interfaces and its own orientation of the contact, which takes the strain. The learned potential PET-MAD chose each cell's endings and arrangement. Our DFT code then relaxed all but the semiconductor's middle in r²SCAN (PAW, 480 eV). A barrier joins r²SCAN's Fermi level to the bulk's HSE06 band edges through the electrostatic potential in that middle, with spin–orbit coupling in the valence edge. It and the interface energy are means of the cell's two interfaces. The interface energy is against the bulk semiconductor and the strained contact, whose strain energy is the learned potential's, at the chemical potentials given, which are in the middle of any range that is left free, and against the pure element for any added atoms. That with no reservoir has each cell at the potentials that favour it least, of those that the two crystals allow with the difference between the two mixed elements held as given. A relaxation has settled once its forces are under 0.12 eV/Å and the next step promises under 0.03 eV, or once they are under 0.35 eV/Å and two steps have gained under 0.03 eV.", "check_against_measurements": {"summary": "The calculated electron barriers were compared with 84 published values, for cleanly laid metals and a few silicides on 16 semiconductors, and their difference between two semiconductors under one contact was 0.42 eV off (root mean square), or 0.38 eV without two partly finished cases. Diamond, SiC, GaN and ZnO were then set aside, as their barriers had been 0.6 to 1.2 eV off in separate checks of changing the contact, and on the other eleven it was 0.30 eV off, against 0.58 eV for predicting none, with barriers that were 0.16 eV too low on average, and nearly 0.4 eV on ZnS, ZnTe and CdTe. The difference between two contacts on one III–V crystal was worse than predicting none, and so was that between two nitrides or other such compounds on Si or Ge. On Ge, counting a later comparison, six of the seven contacts that were calculated under 0.35 eV measure 0.49 to 0.60. The ordered alloys, InAs, GaSb, AlSb, AlP, BP, BAs, BeTe, CdSe, the polar faces of CdS, compound contacts on any of these but Si and Ge, hole barriers, interface energies and the effect of changing the face are unchecked.", "properties": {"electron barrier": {"bar": "missed, with an error in a change of 0.42 eV, against a bar of 0.40 and 1.50 for predicting no change, once two partly finished cases are counted", "least_change_taken_as_resolved": "0.45 eV"}}, "failed": {"a barrier's change between two contacts on one III–V crystal": "an error in a change of 0.22 eV, against a bar of 0.40 and 0.17 for predicting no change", "a barrier's change between two nitrides or other such compounds on Si or Ge": "an error in a change of 0.36 eV, against a bar of 0.40 and 0.26 for predicting no change"}}, "notes": ["arsenic's chemical potential is against its layers as r²SCAN relaxed them, which lie much further apart than in grey arsenic", "every interface is clean and at 0 K; the search lets the outer 3 to 4 Å of each crystal mix, which for a reactive metal can take up most or all of the contact, as that may be only 11 Å thick", "the search is short and can miss the lowest arrangement, and the barriers have no image lowering or band bending", "the k-mesh is shifted to leave out the zone's centre, so states at a band's very edge aren't sampled; a negative barrier means that the Fermi level lies in the band, and its size is rough", "VASP supplied the band edges' small steps from the k-mesh to the true extrema, and the spin–orbit shift", "the two mixed elements' chemical potentials differ as the energies of formation of InAs and InP do, or as nearly as the contact allows", "In₂AsP is an ordered crystal, which stands for the alloy with equal parts"], "caution": "Some of these results are doubtful; see the notes after them.", "electron_barrier_eV": 0.01, "hole_barrier_eV": 0.74, "hse06_band_gap_eV": 0.75, "interface_energy_J_per_m2": 1.81, "interface_energy_with_no_reservoir_J_per_m2": 2.16, "values_are": "means over the cells", "cells_without_a_result": 0, "barrier_standard_error_eV": 0.1, "barrier_standard_error_is": "from the 0.14 eV by which such a contact's cells usually scatter", "chemical_potentials_against_the_elements_eV": {"In": -0.37, "As": -0.39, "P": -0.37, "W": -0.47, "Si": -0.23}, "cells": [{"contact_face": "(101)", "contact_strains_percent": [0.7, -0.8], "area_angstrom2": 108.3, "formula": "As30In54P32Si71W40", "electron_barrier_eV": -0.07, "hole_barrier_eV": 0.82, "interface_energy_J_per_m2": 1.52, "rough_electron_barriers_at_the_semiconductors_upper_and_lower_faces_from_the_field_in_its_middle_eV": [-0.2, 0.06], "k_mesh": [4, 2, 1], "largest_force_eV_per_angstrom": 0.046, "relaxation_settled": true, "thickest_mixed_layer_angstrom": 0.1, "contact_atoms": 111, "contact_atoms_over_3.6_angstrom_from_the_semiconductors": 67, "structure_from_the_learned_potential": {"lattice_angstrom": [[8.495, 0.0, 0.0], [0.0, 12.744, 0.0], [-3.585, -5.552, 42.129]], "species": ["Si", "Si", "Si", "Si", "Si", "Si", "Si", "Si", "Si", "Si", "Si", "Si", "Si", "Si", "Si", "Si", "W", "W", "W", "W", "W", "W", "W", "W", "Si", "Si", "P", "Si", "Si", "Si", "Si", "Si", "P", "P", "P", "P", "P", "In", "In", "In", "In", "In", "In", "As", "As", "As", "As", "As", "As", "In", "In", "In", "In", "In", "In", "P", "P", "P", "P", "P", "P", "In", "In", "In", "In", "In", "In", "As", "As", "As", "As", "As", "As", "In", "In", "In", "In", "In", "In", "P", "P", "P", "P", "P", "P", "In", "In", "In", "In", "In", "In", "As", "As", "As", "As", "As", "As", "In", "In", "In", "In", "In", "In", "P", "P", "P", "P", "P", "P", "In", "In", "In", "In", "In", "In", "As", "As", "As", "As", "As", "As", "In", "In", "In", "In", "In", "In", "P", "P", "P", "P", "P", "P", "In", "In", "In", "In", "In", "In", "As", "As", "As", "As", "As", "As", "P", "P", "W", "W", "W", "W", "W", "W", "W", "W", "Si", "Si", "Si", "Si", "Si", "Si", "Si", "Si", "Si", "Si", "Si", "Si", "Si", "Si", "Si", "Si", "W", "W", "W", "W", "W", "W", "W", "W", "Si", "Si", "Si", "Si", "Si", "Si", "Si", "Si", "Si", "Si", "Si", "Si", "Si", "Si", "Si", "Si", "W", "W", "W", "W", "W", "W", "W", "W", "Si", "Si", "Si", "Si", "Si", "Si", "Si", "Si", "Si", "Si", "Si", "Si", "Si", "Si", "Si", "Si", "W", "W", "W", "W", "W", "W", "W", "W"], "cartesian_positions_angstrom": [[7.058, 4.251, -17.549], [2.812, 9.037, -17.525], [2.812, 12.204, -17.499], [2.82, 5.83, -17.516], [2.823, 2.669, -17.513], [7.066, 1.039, -17.496], [7.07, 7.462, -17.494], [7.072, 10.62, -17.442], [5.25, 5.857, -16.54], [5.251, 2.649, -16.539], [1.004, 7.423, -16.516], [0.996, 1.083, -16.513], [0.991, 4.249, -16.519], [0.985, 10.621, -16.479], [5.236, 9.039, -16.439], [5.236, 12.202, -16.428], [3.426, 4.254, -15.639], [7.669, 2.672, -15.628], [7.672, 5.837, -15.627], [3.414, 1.089, -15.596], [3.385, 7.433, -15.596], [7.699, 9.012, -15.539], [7.681, 12.226, -15.539], [3.36, 10.593, -15.537], [5.923, 4.255, -14.732], [1.656, 12.248, -14.67], [1.69, 9.007, -14.645], [1.732, 5.812, -14.643], [1.737, 2.667, -14.632], [5.986, 7.37, -14.608], [5.987, 1.136, -14.605], [6.107, 10.608, -14.48], [4.275, 6.887, -13.317], [4.282, 1.618, -13.309], [0.035, 6.076, -13.295], [0.024, 2.454, -13.291], [4.318, 10.612, -13.242], [8.398, 8.533, -12.531], [4.212, 4.251, -12.52], [8.383, 12.74, -12.527], [4.21, 12.552, -11.598], [4.207, 8.683, -11.586], [8.488, 4.266, -11.541], [1.87, 12.699, -10.535], [1.864, 8.553, -10.528], [6.137, 4.255, -10.507], [6.548, 12.713, -10.495], [2.348, 4.254, -10.494], [6.545, 8.529, -10.486], [6.414, 10.62, -8.925], [6.369, 2.128, -8.964], [6.367, 6.379, -8.958], [2.08, 10.628, -8.939], [2.13, 2.095, -8.977], [2.128, 6.413, -8.976], [8.495, 10.62, -7.501], [8.495, 2.124, -7.501], [8.495, 6.372, -7.501], [4.247, 10.62, -7.501], [4.247, 2.124, -7.501], [4.247, 6.372, -7.501], [0.0, 0.0, -6.048], [0.0, 4.248, -6.048], [0.0, 8.496, -6.048], [4.247, 0.0, -6.048], [4.247, 4.248, -6.048], [4.247, 8.496, -6.048], [6.371, 12.744, -4.501], [6.371, 4.248, -4.501], [6.371, 8.496, -4.501], [2.124, 12.744, -4.501], [2.124, 4.248, -4.501], [2.124, 8.496, -4.501], [6.371, 10.62, -2.952], [6.371, 2.124, -2.952], [6.371, 6.372, -2.952], [2.124, 10.62, -2.952], [2.124, 2.124, -2.952], [2.124, 6.372, -2.952], [8.495, 10.62, -1.5], [8.495, 2.124, -1.5], [8.495, 6.372, -1.5], [4.247, 10.62, -1.5], [4.247, 2.124, -1.5], [4.247, 6.372, -1.5], [0.0, 0.0, -0.047], [0.0, 4.248, -0.047], [0.0, 8.496, -0.047], [4.247, 0.0, -0.047], [4.247, 4.248, -0.047], [4.247, 8.496, -0.047], [6.371, 12.744, 1.5], [6.371, 4.248, 1.5], [6.371, 8.496, 1.5], [2.124, 12.744, 1.5], [2.124, 4.248, 1.5], [2.124, 8.496, 1.5], [6.371, 10.62, 3.048], [6.371, 2.124, 3.048], [6.371, 6.372, 3.048], [2.124, 10.62, 3.048], [2.124, 2.124, 3.048], [2.124, 6.372, 3.048], [8.495, 10.62, 4.501], [8.495, 2.124, 4.501], [8.495, 6.372, 4.501], [4.247, 10.62, 4.501], [4.247, 2.124, 4.501], [4.247, 6.372, 4.501], [0.0, 0.0, 5.954], [0.0, 4.248, 5.954], [0.0, 8.496, 5.954], [4.247, 0.0, 5.954], [4.247, 4.248, 5.954], [4.247, 8.496, 5.954], [6.371, 12.744, 7.501], [6.371, 4.248, 7.501], [6.371, 8.496, 7.501], [2.124, 12.744, 7.501], [2.124, 4.248, 7.501], [2.124, 8.496, 7.501], [6.375, 10.612, 9.037], [6.308, 2.123, 9.045], [6.424, 6.383, 9.043], [2.12, 10.627, 9.038], [2.174, 2.114, 9.044], [2.067, 6.375, 9.043], [-0.004, 2.076, 10.405], [4.246, 6.406, 10.408], [4.246, 10.568, 10.482], [8.492, 10.647, 10.498], [8.492, 6.378, 10.611], [4.239, 2.101, 10.62], [0.029, 4.111, 11.946], [4.266, 4.372, 11.953], [4.188, 8.444, 11.972], [8.43, 0.042, 11.974], [4.237, 12.626, 12.093], [8.459, 8.579, 12.113], [2.118, 11.424, 13.63], [6.367, 9.87, 13.635], [2.154, 5.116, 13.656], [6.407, 3.438, 13.66], [6.398, 6.669, 13.665], [2.153, 1.88, 13.672], [2.2, 8.246, 13.864], [6.444, 0.308, 13.865], [4.744, 11.493, 14.786], [4.723, 5.054, 14.79], [0.475, 3.496, 14.791], [0.499, 9.802, 14.791], [0.448, 0.284, 14.805], [4.696, 8.265, 14.804], [0.507, 6.702, 14.811], [4.758, 1.852, 14.816], [2.872, 3.467, 15.697], [7.12, 5.087, 15.698], [2.861, 0.297, 15.704], [7.107, 8.256, 15.704], [7.123, 11.419, 15.716], [2.876, 9.877, 15.717], [2.884, 6.651, 15.734], [7.132, 1.9, 15.737], [5.286, 3.478, 16.692], [1.038, 5.075, 16.692], [1.033, 11.445, 16.701], [5.28, 9.851, 16.702], [5.284, 6.663, 16.703], [1.037, 1.889, 16.704], [5.289, 0.295, 16.716], [1.042, 8.256, 16.717], [3.473, 11.447, 17.707], [7.72, 9.846, 17.709], [7.72, 6.665, 17.712], [3.472, 1.886, 17.714], [7.721, 3.484, 17.716], [3.473, 5.068, 17.716], [3.47, 8.257, 17.719], [7.718, 0.292, 17.719], [1.662, 6.657, 18.688], [5.91, 8.254, 18.681], [1.663, 9.85, 18.685], [5.91, 11.44, 18.684], [1.662, 0.295, 18.682], [5.909, 1.891, 18.686], [1.664, 3.481, 18.682], [5.911, 5.071, 18.68], [4.069, 6.661, 19.672], [8.316, 8.254, 19.671], [4.067, 9.85, 19.669], [8.315, 11.442, 19.669], [4.067, 0.297, 19.67], [8.316, 1.89, 19.671], [4.068, 3.48, 19.672], [8.316, 5.074, 19.672], [6.506, 6.662, 20.665], [2.256, 8.251, 20.666], [6.504, 9.847, 20.659], [2.258, 11.443, 20.656], [6.504, 0.294, 20.66], [2.257, 1.892, 20.667], [6.506, 3.482, 20.668], [2.257, 5.071, 20.674], [0.45, 6.658, 21.666], [4.694, 8.25, 21.655], [0.448, 9.841, 21.654], [4.692, 11.441, 21.65], [0.447, 0.298, 21.652], [4.695, 1.892, 21.658], [0.45, 3.483, 21.664], [4.695, 5.07, 21.662], [2.855, 6.656, 22.659], [7.101, 8.254, 22.643], [2.853, 9.839, 22.633], [7.1, 11.442, 22.631], [2.853, 0.303, 22.632], [7.101, 1.884, 22.639], [2.856, 3.487, 22.659], [7.1, 5.076, 22.642], [5.288, 6.661, 23.613], [1.043, 8.248, 23.622], [5.29, 9.845, 23.603], [1.046, 11.443, 23.585], [5.288, 0.293, 23.598], [1.043, 1.892, 23.623], [5.295, 3.483, 23.624], [1.046, 5.071, 23.651]]}, "structure_relaxed_in_r2scan": {"lattice_angstrom": [[8.495, 0.0, 0.0], [0.0, 12.744, 0.0], [-3.538, -5.552, 42.181]], "species": ["Si", "Si", "Si", "Si", "Si", "Si", "Si", "Si", "Si", "Si", "Si", "Si", "Si", "Si", "Si", "Si", "W", "W", "W", "W", "W", "W", "W", "W", "Si", "Si", "P", "Si", "Si", "Si", "Si", "Si", "P", "P", "P", "P", "P", "In", "In", "In", "In", "In", "In", "As", "As", "As", "As", "As", "As", "In", "In", "In", "In", "In", "In", "P", "P", "P", "P", "P", "P", "In", "In", "In", "In", "In", "In", "As", "As", "As", "As", "As", "As", "In", "In", "In", "In", "In", "In", "P", "P", "P", "P", "P", "P", "In", "In", "In", "In", "In", "In", "As", "As", "As", "As", "As", "As", "In", "In", "In", "In", "In", "In", "P", "P", "P", "P", "P", "P", "In", "In", "In", "In", "In", "In", "As", "As", "As", "As", "As", "As", "In", "In", "In", "In", "In", "In", "P", "P", "P", "P", "P", "P", "In", "In", "In", "In", "In", "In", "As", "As", "As", "As", "As", "As", "P", "P", "W", "W", "W", "W", "W", "W", "W", "W", "Si", "Si", "Si", "Si", "Si", "Si", "Si", "Si", "Si", "Si", "Si", "Si", "Si", "Si", "Si", "Si", "W", "W", "W", "W", "W", "W", "W", "W", "Si", "Si", "Si", "Si", "Si", "Si", "Si", "Si", "Si", "Si", "Si", "Si", "Si", "Si", "Si", "Si", "W", "W", "W", "W", "W", "W", "W", "W", "Si", "Si", "Si", "Si", "Si", "Si", "Si", "Si", "Si", "Si", "Si", "Si", "Si", "Si", "Si", "Si", "W", "W", "W", "W", "W", "W", "W", "W"], "cartesian_positions_angstrom": [[7.025, 4.25, -17.559], [2.787, 9.042, -17.562], [2.785, 12.211, -17.529], [2.778, 5.846, -17.538], [2.781, 2.665, -17.541], [7.03, 1.046, -17.523], [7.028, 7.449, -17.528], [7.027, 10.62, -17.483], [5.223, 5.88, -16.568], [5.224, 2.626, -16.569], [0.97, 7.416, -16.532], [0.967, 1.103, -16.541], [0.97, 4.252, -16.533], [0.962, 10.607, -16.526], [5.214, 9.028, -16.467], [5.213, 12.21, -16.456], [3.421, 4.258, -15.686], [7.66, 2.658, -15.656], [7.66, 5.847, -15.66], [3.406, 1.095, -15.615], [3.377, 7.435, -15.596], [7.668, 9.022, -15.589], [7.681, 12.212, -15.584], [3.365, 10.59, -15.586], [5.909, 4.252, -14.811], [1.65, 12.246, -14.759], [1.683, 9.007, -14.694], [1.712, 5.808, -14.67], [1.724, 2.67, -14.661], [5.973, 7.377, -14.63], [5.975, 1.127, -14.631], [6.037, 10.613, -14.55], [4.308, 6.882, -13.307], [4.312, 1.601, -13.301], [0.049, 6.071, -13.292], [0.048, 2.457, -13.282], [4.298, 10.604, -13.244], [8.421, 8.51, -12.544], [4.275, 4.242, -12.527], [8.467, 12.768, -12.496], [4.264, 12.538, -11.616], [4.23, 8.687, -11.606], [8.524, 4.266, -11.559], [1.921, 12.695, -10.534], [1.88, 8.545, -10.548], [6.167, 4.252, -10.517], [6.588, 12.694, -10.502], [2.382, 4.255, -10.51], [6.56, 8.536, -10.5], [6.411, 10.611, -8.926], [6.37, 2.115, -8.977], [6.366, 6.382, -8.969], [2.083, 10.612, -8.946], [2.131, 2.106, -8.985], [2.127, 6.403, -8.985], [8.495, 10.62, -7.501], [8.495, 2.124, -7.501], [8.495, 6.372, -7.501], [4.247, 10.62, -7.501], [4.247, 2.124, -7.501], [4.247, 6.372, -7.501], [0.0, 0.0, -6.048], [0.0, 4.248, -6.048], [0.0, 8.496, -6.048], [4.247, 0.0, -6.048], [4.247, 4.248, -6.048], [4.247, 8.496, -6.048], [6.371, 12.744, -4.501], [6.371, 4.248, -4.501], [6.371, 8.496, -4.501], [2.124, 12.744, -4.501], [2.124, 4.248, -4.501], [2.124, 8.496, -4.501], [6.371, 10.62, -2.952], [6.371, 2.124, -2.952], [6.371, 6.372, -2.952], [2.124, 10.62, -2.952], [2.124, 2.124, -2.952], [2.124, 6.372, -2.952], [8.495, 10.62, -1.5], [8.495, 2.124, -1.5], [8.495, 6.372, -1.5], [4.247, 10.62, -1.5], [4.247, 2.124, -1.5], [4.247, 6.372, -1.5], [0.0, 0.0, -0.047], [0.0, 4.248, -0.047], [0.0, 8.496, -0.047], [4.247, 0.0, -0.047], [4.247, 4.248, -0.047], [4.247, 8.496, -0.047], [6.371, 12.744, 1.5], [6.371, 4.248, 1.5], [6.371, 8.496, 1.5], [2.124, 12.744, 1.5], [2.124, 4.248, 1.5], [2.124, 8.496, 1.5], [6.371, 10.62, 3.048], [6.371, 2.124, 3.048], [6.371, 6.372, 3.048], [2.124, 10.62, 3.048], [2.124, 2.124, 3.048], [2.124, 6.372, 3.048], [8.495, 10.62, 4.501], [8.495, 2.124, 4.501], [8.495, 6.372, 4.501], [4.247, 10.62, 4.501], [4.247, 2.124, 4.501], [4.247, 6.372, 4.501], [0.0, 0.0, 5.954], [0.0, 4.248, 5.954], [0.0, 8.496, 5.954], [4.247, 0.0, 5.954], [4.247, 4.248, 5.954], [4.247, 8.496, 5.954], [6.371, 12.744, 7.501], [6.371, 4.248, 7.501], [6.371, 8.496, 7.501], [2.124, 12.744, 7.501], [2.124, 4.248, 7.501], [2.124, 8.496, 7.501], [6.344, 10.611, 9.043], [6.294, 2.123, 9.053], [6.405, 6.382, 9.051], [2.09, 10.628, 9.044], [2.16, 2.114, 9.051], [2.049, 6.373, 9.051], [-0.019, 2.093, 10.423], [4.228, 6.41, 10.425], [4.216, 10.573, 10.492], [8.463, 10.667, 10.504], [8.476, 6.388, 10.615], [4.227, 2.11, 10.622], [0.042, 4.127, 11.963], [4.286, 4.377, 11.967], [4.179, 8.452, 11.989], [8.426, 0.057, 11.99], [4.327, 12.63, 12.067], [8.567, 8.601, 12.075], [2.096, 11.395, 13.61], [6.35, 9.897, 13.618], [2.111, 5.14, 13.626], [6.363, 3.411, 13.63], [6.42, 6.648, 13.716], [2.176, 1.898, 13.721], [2.152, 8.233, 13.838], [6.396, 0.322, 13.836], [4.72, 11.499, 14.806], [4.712, 5.052, 14.8], [0.466, 3.497, 14.8], [0.472, 9.795, 14.808], [0.452, 0.284, 14.804], [4.7, 8.266, 14.804], [0.464, 6.697, 14.844], [4.71, 1.856, 14.845], [2.864, 3.48, 15.719], [7.113, 5.072, 15.719], [2.856, 0.283, 15.712], [7.104, 8.267, 15.712], [7.121, 11.425, 15.709], [2.875, 9.871, 15.708], [2.886, 6.655, 15.726], [7.134, 1.894, 15.727], [5.305, 3.486, 16.715], [1.058, 5.065, 16.715], [1.052, 11.443, 16.718], [5.299, 9.851, 16.719], [5.3, 6.664, 16.727], [1.053, 1.886, 16.728], [5.307, 0.286, 16.734], [1.06, 8.264, 16.733], [3.494, 11.44, 17.717], [7.741, 9.853, 17.718], [7.739, 6.663, 17.718], [3.491, 1.888, 17.717], [7.741, 3.484, 17.72], [3.494, 5.069, 17.72], [3.494, 8.261, 17.714], [7.741, 0.29, 17.714], [1.681, 6.663, 18.706], [5.93, 8.257, 18.699], [1.681, 9.854, 18.704], [5.928, 11.439, 18.703], [1.682, 0.294, 18.7], [5.928, 1.889, 18.704], [1.682, 3.48, 18.702], [5.929, 5.073, 18.703], [4.092, 6.664, 19.683], [8.336, 8.256, 19.688], [4.09, 9.85, 19.683], [8.338, 11.442, 19.682], [4.088, 0.295, 19.686], [8.338, 1.888, 19.681], [4.09, 3.479, 19.687], [8.338, 5.075, 19.685], [6.522, 6.663, 20.681], [2.274, 8.252, 20.674], [6.522, 9.847, 20.674], [2.274, 11.444, 20.669], [6.521, 0.296, 20.668], [2.273, 1.892, 20.678], [6.519, 3.481, 20.677], [2.274, 5.073, 20.68], [0.46, 6.658, 21.685], [4.704, 8.255, 21.678], [0.458, 9.846, 21.678], [4.704, 11.444, 21.672], [0.457, 0.298, 21.674], [4.703, 1.888, 21.676], [0.459, 3.486, 21.679], [4.706, 5.075, 21.681], [2.87, 6.66, 22.668], [7.114, 8.254, 22.658], [2.866, 9.845, 22.651], [7.113, 11.444, 22.647], [2.866, 0.298, 22.65], [7.114, 1.885, 22.653], [2.87, 3.484, 22.666], [7.114, 5.075, 22.659], [5.299, 6.658, 23.643], [1.054, 8.243, 23.637], [5.3, 9.845, 23.616], [1.053, 11.446, 23.61], [5.298, 0.301, 23.617], [1.051, 1.901, 23.635], [5.303, 3.48, 23.645], [1.058, 5.071, 23.662]]}}, {"contact_face": "(001)", "contact_strains_percent": [-1.4, -1.4], "area_angstrom2": 90.2, "formula": "As23In45P26Si63W36", "electron_barrier_eV": 0.08, "hole_barrier_eV": 0.67, "interface_energy_J_per_m2": 2.1, "k_mesh": [4, 4, 1], "largest_force_eV_per_angstrom": 0.077, "relaxation_settled": true, "thickest_mixed_layer_angstrom": 0.2, "contact_atoms": 99, "contact_atoms_over_3.6_angstrom_from_the_semiconductors": 68, "structure_from_the_learned_potential": {"lattice_angstrom": [[-8.495, 4.248, 0.0], [-4.247, -8.496, 0.0], [-4.614, -1.633, 42.9]], "species": ["Si", "Si", "Si", "Si", "Si", "Si", "Si", "Si", "Si", "Si", "Si", "Si", "Si", "Si", "Si", "Si", "Si", "Si", "W", "W", "W", "W", "W", "W", "W", "W", "W", "P", "P", "P", "P", "P", "P", "Si", "In", "In", "In", "In", "In", "As", "As", "As", "As", "As", "In", "In", "In", "In", "In", "P", "P", "P", "P", "P", "In", "In", "In", "In", "In", "As", "As", "As", "As", "As", "In", "In", "In", "In", "In", "P", "P", "P", "P", "P", "In", "In", "In", "In", "In", "As", "As", "As", "As", "As", "In", "In", "In", "In", "In", "P", "P", "P", "P", "P", "In", "In", "In", "In", "In", "As", "As", "As", "As", "As", "In", "In", "In", "In", "In", "P", "P", "P", "P", "P", "In", "In", "In", "In", "In", "As", "As", "As", "Si", "Si", "Si", "Si", "Si", "Si", "Si", "Si", "W", "W", "W", "W", "W", "W", "W", "W", "W", "Si", "Si", "Si", "Si", "Si", "Si", "Si", "Si", "Si", "Si", "Si", "Si", "Si", "Si", "Si", "Si", "Si", "Si", "W", "W", "W", "W", "W", "W", "W", "W", "W", "Si", "Si", "Si", "Si", "Si", "Si", "Si", "Si", "Si", "Si", "Si", "Si", "Si", "Si", "Si", "Si", "Si", "Si", "W", "W", "W", "W", "W", "W", "W", "W", "W"], "cartesian_positions_angstrom": [[-8.758, 1.84, -17.873], [-11.574, -3.82, -17.863], [-10.172, -0.997, -17.858], [-4.528, -3.819, -17.852], [-5.936, -6.638, -17.855], [-3.104, -0.992, -17.857], [-5.923, 0.424, -17.85], [-8.746, -5.214, -17.839], [-7.346, -2.429, -17.823], [-0.966, -0.27, -16.612], [-3.808, -5.944, -16.595], [-2.402, -3.119, -16.593], [-8.037, -0.302, -16.586], [-6.618, 2.553, -16.586], [-3.809, 1.148, -16.572], [-5.239, -1.704, -16.521], [-9.459, -3.106, -16.413], [-6.633, -4.524, -16.391], [-11.663, -3.85, -15.323], [-10.21, -0.906, -15.315], [-8.754, 1.842, -15.308], [-5.892, -6.732, -15.3], [-8.805, -5.311, -15.288], [-4.428, -3.83, -15.279], [-7.332, -2.328, -15.271], [-3.068, -0.985, -15.274], [-5.942, 0.461, -15.254], [-6.632, 2.6, -14.048], [-0.954, -0.291, -14.051], [-3.784, -5.972, -14.044], [-8.121, -0.353, -14.032], [-2.377, -3.074, -14.03], [-3.768, 1.219, -13.994], [-5.21, -1.788, -13.933], [-8.329, -4.157, -12.692], [-4.248, -4.169, -12.11], [-4.24, -0.294, -11.89], [-8.483, 0.669, -11.705], [-8.414, 3.518, -11.693], [-6.472, -4.236, -10.691], [-10.373, -4.194, -10.675], [-2.187, -4.273, -10.453], [-2.105, -0.02, -10.398], [-6.331, 0.036, -10.37], [-6.318, 2.243, -8.956], [-10.619, -2.193, -8.975], [-6.388, -6.299, -8.978], [-6.382, -2.177, -8.97], [-2.15, -2.153, -8.889], [-8.495, -6.372, -7.501], [-8.495, -2.124, -7.501], [-4.247, -6.372, -7.501], [-4.247, -2.124, -7.501], [-8.495, 2.124, -7.501], [-8.495, -4.248, -6.048], [-8.495, 0.0, -6.048], [-4.247, -4.248, -6.048], [-4.247, 0.0, -6.048], [0.0, 0.0, -6.048], [-10.618, -4.248, -4.501], [-10.618, 0.0, -4.501], [-6.371, -4.248, -4.501], [-6.371, 0.0, -4.501], [-2.124, 0.0, -4.501], [-6.371, 2.124, -2.952], [-10.618, -2.124, -2.952], [-6.371, -6.372, -2.952], [-6.371, -2.124, -2.952], [-2.124, -2.124, -2.952], [-8.495, -6.372, -1.5], [-8.495, -2.124, -1.5], [-4.247, -6.372, -1.5], [-4.247, -2.124, -1.5], [-8.495, 2.124, -1.5], [-8.495, -4.248, -0.047], [-8.495, 0.0, -0.047], [-4.247, -4.248, -0.047], [-4.247, 0.0, -0.047], [0.0, 0.0, -0.047], [-10.618, -4.248, 1.5], [-10.618, 0.0, 1.5], [-6.371, -4.248, 1.5], [-6.371, 0.0, 1.5], [-2.124, 0.0, 1.5], [-6.371, 2.124, 3.048], [-10.618, -2.124, 3.048], [-6.371, -6.372, 3.048], [-6.371, -2.124, 3.048], [-2.124, -2.124, 3.048], [-8.495, -6.372, 4.501], [-8.495, -2.124, 4.501], [-4.247, -6.372, 4.501], [-4.247, -2.124, 4.501], [-8.495, 2.124, 4.501], [-8.495, -4.248, 5.954], [-8.495, 0.0, 5.954], [-4.247, -4.248, 5.954], [-4.247, 0.0, 5.954], [0.0, 0.0, 5.954], [-10.618, -4.248, 7.501], [-10.618, 0.0, 7.501], [-6.371, -4.248, 7.501], [-6.371, 0.0, 7.501], [-2.124, 0.0, 7.501], [-6.337, 2.122, 8.984], [-10.591, -2.092, 9.051], [-6.359, -6.382, 9.052], [-6.448, -2.148, 9.023], [-2.106, -2.118, 9.081], [-4.337, -2.074, 10.467], [-4.257, 2.093, 10.493], [-8.392, 2.118, 10.496], [-4.233, -6.315, 10.519], [-8.511, -2.221, 10.606], [-12.193, -4.216, 11.859], [-7.891, -0.042, 11.912], [-4.417, -4.161, 11.915], [-4.726, 0.021, 11.963], [-9.158, -4.392, 11.978], [-1.932, -3.853, 13.072], [-2.006, -0.026, 13.09], [-7.704, -2.66, 14.399], [-4.929, -4.095, 14.531], [-9.133, -5.394, 14.535], [-11.898, -4.016, 14.552], [-6.284, 0.205, 14.566], [-6.286, -6.783, 14.64], [-3.527, -1.214, 14.639], [-9.076, 1.64, 14.663], [-10.556, -1.298, 14.67], [-2.743, -3.343, 15.864], [-1.36, -0.494, 15.867], [-6.99, 2.339, 15.879], [-5.601, -1.922, 15.894], [-4.171, -6.171, 15.918], [-7.017, -4.738, 15.92], [-9.816, -3.32, 15.936], [-4.183, 0.93, 15.938], [-8.398, -0.512, 15.955], [-4.871, -4.039, 17.157], [-11.966, -4.051, 17.163], [-9.13, -5.456, 17.174], [-3.469, -1.213, 17.171], [-9.118, 1.633, 17.178], [-6.288, 0.21, 17.181], [-7.701, -2.625, 17.185], [-6.301, -6.871, 17.189], [-10.535, -1.207, 17.2], [-8.412, -0.5, 18.489], [-7.0, 2.337, 18.485], [-9.831, -3.334, 18.494], [-5.587, -1.918, 18.483], [-4.172, 0.92, 18.485], [-7.002, -4.743, 18.491], [-2.758, -3.327, 18.479], [-1.339, -0.5, 18.484], [-4.171, -6.165, 18.488], [-7.71, -2.622, 19.808], [-6.295, 0.213, 19.8], [-9.13, -5.453, 19.804], [-4.878, -4.037, 19.793], [-3.462, -1.206, 19.795], [-6.295, -6.872, 19.802], [-10.544, -1.204, 19.804], [-9.127, 1.629, 19.798], [-11.961, -4.04, 19.801], [-8.417, -0.496, 21.096], [-7.003, 2.335, 21.105], [-9.835, -3.331, 21.1], [-5.585, -1.913, 21.092], [-4.171, 0.918, 21.093], [-7.003, -4.748, 21.094], [-2.752, -3.329, 21.093], [-1.337, -0.499, 21.104], [-4.17, -6.165, 21.094], [-7.714, -2.621, 22.43], [-6.296, 0.214, 22.434], [-9.129, -5.453, 22.438], [-4.877, -4.04, 22.424], [-3.459, -1.204, 22.432], [-6.292, -6.872, 22.435], [-10.54, -1.207, 22.435], [-9.123, 1.629, 22.442], [-11.957, -4.04, 22.447], [-7.005, -4.744, 23.715], [-5.59, -1.914, 23.712], [-4.173, 0.92, 23.717], [-4.169, -6.163, 23.723], [-2.754, -3.331, 23.718], [-1.338, -0.497, 23.748], [-9.838, -3.329, 23.741], [-8.421, -0.497, 23.727], [-7.004, 2.336, 23.751]]}, "structure_relaxed_in_r2scan": {"lattice_angstrom": [[-8.495, 4.248, 0.0], [-4.247, -8.496, 0.0], [-4.657, -1.634, 42.862]], "species": ["Si", "Si", "Si", "Si", "Si", "Si", "Si", "Si", "Si", "Si", "Si", "Si", "Si", "Si", "Si", "Si", "Si", "Si", "W", "W", "W", "W", "W", "W", "W", "W", "W", "P", "P", "P", "P", "P", "P", "Si", "In", "In", "In", "In", "In", "As", "As", "As", "As", "As", "In", "In", "In", "In", "In", "P", "P", "P", "P", "P", "In", "In", "In", "In", "In", "As", "As", "As", "As", "As", "In", "In", "In", "In", "In", "P", "P", "P", "P", "P", "In", "In", "In", "In", "In", "As", "As", "As", "As", "As", "In", "In", "In", "In", "In", "P", "P", "P", "P", "P", "In", "In", "In", "In", "In", "As", "As", "As", "As", "As", "In", "In", "In", "In", "In", "P", "P", "P", "P", "P", "In", "In", "In", "In", "In", "As", "As", "As", "Si", "Si", "Si", "Si", "Si", "Si", "Si", "Si", "W", "W", "W", "W", "W", "W", "W", "W", "W", "Si", "Si", "Si", "Si", "Si", "Si", "Si", "Si", "Si", "Si", "Si", "Si", "Si", "Si", "Si", "Si", "Si", "Si", "W", "W", "W", "W", "W", "W", "W", "W", "W", "Si", "Si", "Si", "Si", "Si", "Si", "Si", "Si", "Si", "Si", "Si", "Si", "Si", "Si", "Si", "Si", "Si", "Si", "W", "W", "W", "W", "W", "W", "W", "W", "W"], "cartesian_positions_angstrom": [[-8.736, 1.822, -17.867], [-11.553, -3.845, -17.874], [-10.146, -1.012, -17.864], [-4.498, -3.832, -17.851], [-5.911, -6.669, -17.866], [-3.073, -1.01, -17.86], [-5.903, 0.41, -17.859], [-8.722, -5.242, -17.85], [-7.315, -2.44, -17.829], [-0.929, -0.272, -16.603], [-3.807, -5.961, -16.607], [-2.384, -3.157, -16.565], [-8.015, -0.34, -16.584], [-6.574, 2.543, -16.584], [-3.796, 1.138, -16.573], [-5.227, -1.706, -16.516], [-9.41, -3.13, -16.456], [-6.619, -4.527, -16.435], [-11.595, -3.855, -15.314], [-10.193, -0.982, -15.278], [-8.723, 1.801, -15.304], [-5.874, -6.739, -15.281], [-8.756, -5.32, -15.284], [-4.425, -3.864, -15.252], [-7.301, -2.356, -15.242], [-3.075, -0.973, -15.256], [-5.912, 0.47, -15.234], [-6.568, 2.65, -14.004], [-0.916, -0.299, -14.073], [-3.845, -5.976, -13.979], [-8.094, -0.387, -14.024], [-2.353, -3.088, -14.014], [-3.755, 1.272, -13.939], [-5.178, -1.842, -13.887], [-8.293, -4.046, -12.704], [-4.316, -4.091, -12.122], [-4.29, -0.259, -11.898], [-8.558, 0.684, -11.731], [-8.407, 3.553, -11.712], [-6.501, -4.256, -10.656], [-10.36, -4.193, -10.69], [-2.241, -4.27, -10.465], [-2.127, -0.024, -10.425], [-6.394, 0.03, -10.382], [-6.316, 2.243, -8.973], [-10.621, -2.191, -8.985], [-6.381, -6.33, -8.976], [-6.386, -2.184, -8.972], [-2.148, -2.15, -8.903], [-8.495, -6.372, -7.501], [-8.495, -2.124, -7.501], [-4.247, -6.372, -7.501], [-4.247, -2.124, -7.501], [-8.495, 2.124, -7.501], [-8.495, -4.248, -6.048], [-8.495, 0.0, -6.048], [-4.247, -4.248, -6.048], [-4.247, 0.0, -6.048], [0.0, 0.0, -6.048], [-10.618, -4.248, -4.501], [-10.618, 0.0, -4.501], [-6.371, -4.248, -4.501], [-6.371, 0.0, -4.501], [-2.124, 0.0, -4.501], [-6.371, 2.124, -2.952], [-10.618, -2.124, -2.952], [-6.371, -6.372, -2.952], [-6.371, -2.124, -2.952], [-2.124, -2.124, -2.952], [-8.495, -6.372, -1.5], [-8.495, -2.124, -1.5], [-4.247, -6.372, -1.5], [-4.247, -2.124, -1.5], [-8.495, 2.124, -1.5], [-8.495, -4.248, -0.047], [-8.495, 0.0, -0.047], [-4.247, -4.248, -0.047], [-4.247, 0.0, -0.047], [0.0, 0.0, -0.047], [-10.618, -4.248, 1.5], [-10.618, 0.0, 1.5], [-6.371, -4.248, 1.5], [-6.371, 0.0, 1.5], [-2.124, 0.0, 1.5], [-6.371, 2.124, 3.048], [-10.618, -2.124, 3.048], [-6.371, -6.372, 3.048], [-6.371, -2.124, 3.048], [-2.124, -2.124, 3.048], [-8.495, -6.372, 4.501], [-8.495, -2.124, 4.501], [-4.247, -6.372, 4.501], [-4.247, -2.124, 4.501], [-8.495, 2.124, 4.501], [-8.495, -4.248, 5.954], [-8.495, 0.0, 5.954], [-4.247, -4.248, 5.954], [-4.247, 0.0, 5.954], [0.0, 0.0, 5.954], [-10.618, -4.248, 7.501], [-10.618, 0.0, 7.501], [-6.371, -4.248, 7.501], [-6.371, 0.0, 7.501], [-2.124, 0.0, 7.501], [-6.305, 2.112, 9.019], [-10.579, -2.081, 9.065], [-6.351, -6.388, 9.062], [-6.42, -2.128, 9.039], [-2.1, -2.118, 9.126], [-4.342, -1.997, 10.534], [-4.219, 2.125, 10.532], [-8.359, 2.103, 10.535], [-4.223, -6.313, 10.516], [-8.484, -2.151, 10.59], [-12.072, -4.201, 11.847], [-7.974, -0.027, 12.046], [-4.523, -4.147, 11.89], [-4.552, 0.107, 12.136], [-9.051, -4.307, 11.999], [-2.067, -3.794, 13.066], [-1.812, -0.201, 13.126], [-7.691, -2.818, 14.275], [-4.968, -4.141, 14.489], [-9.18, -5.379, 14.467], [-11.902, -4.008, 14.516], [-6.332, 0.177, 14.399], [-6.288, -6.849, 14.586], [-3.561, -1.214, 14.623], [-9.082, 1.578, 14.645], [-10.56, -1.295, 14.63], [-2.761, -3.37, 15.839], [-1.385, -0.533, 15.845], [-7.002, 2.315, 15.772], [-5.64, -1.942, 15.801], [-4.191, -6.208, 15.867], [-7.04, -4.778, 15.858], [-9.813, -3.324, 15.892], [-4.212, 0.917, 15.876], [-8.412, -0.541, 15.935], [-4.897, -4.063, 17.112], [-11.974, -4.07, 17.119], [-9.143, -5.464, 17.126], [-3.492, -1.232, 17.138], [-9.136, 1.596, 17.151], [-6.305, 0.188, 17.113], [-7.717, -2.661, 17.142], [-6.327, -6.914, 17.143], [-10.552, -1.214, 17.163], [-8.428, -0.518, 18.455], [-7.017, 2.308, 18.441], [-9.852, -3.347, 18.452], [-5.606, -1.934, 18.441], [-4.19, 0.894, 18.441], [-7.015, -4.772, 18.448], [-2.779, -3.351, 18.448], [-1.356, -0.523, 18.451], [-4.19, -6.188, 18.446], [-7.725, -2.645, 19.766], [-6.31, 0.193, 19.758], [-9.148, -5.478, 19.758], [-4.898, -4.061, 19.756], [-3.479, -1.228, 19.763], [-6.311, -6.893, 19.769], [-10.561, -1.229, 19.771], [-9.141, 1.609, 19.772], [-11.973, -4.067, 19.766], [-8.437, -0.519, 21.063], [-7.018, 2.311, 21.067], [-9.85, -3.351, 21.065], [-5.602, -1.935, 21.057], [-4.184, 0.896, 21.059], [-7.02, -4.767, 21.062], [-2.773, -3.35, 21.059], [-1.356, -0.52, 21.069], [-4.188, -6.184, 21.059], [-7.731, -2.641, 22.391], [-6.311, 0.188, 22.389], [-9.145, -5.472, 22.394], [-4.896, -4.061, 22.386], [-3.478, -1.226, 22.388], [-6.309, -6.892, 22.391], [-10.56, -1.228, 22.39], [-9.142, 1.604, 22.396], [-11.972, -4.058, 22.399], [-7.023, -4.764, 23.687], [-5.606, -1.938, 23.68], [-4.187, 0.9, 23.673], [-4.185, -6.185, 23.688], [-2.771, -3.355, 23.682], [-1.35, -0.516, 23.71], [-9.854, -3.348, 23.703], [-8.435, -0.519, 23.684], [-7.015, 2.312, 23.714]]}}], "notes_on_the_results": {"notes": ["in cells 1 and 2 the two interfaces together are rich in the semiconductor's anions, as the search could choose among a face's endings and add atoms; a real contact with fewer to draw on could have another barrier", "at electron barriers under 0.10 eV the Fermi level is inside r²SCAN's own conduction band, whose electrons may hold the barrier up", "the search could add or remove atoms at the chemical potentials given, as if from a reservoir, and the interface energy includes what that gained; had the two crystals been their only source, with pure elements left over or the alloy's proportions shifted, the same cells would give 2.16 J/m², or less if those elements reacted in turn", "along (001) this ordered alloy is a stack of pure planes, and the search tried only three of each face's four endings, so which parent compound's layer meets the contact, and a surplus of up to a plane, may come from that limit or from only a slight preference"]}, "run_times": ["structure search with the learned potential PET-MAD, 8 runs (75 to 227 atoms): 356 to 1,314 s each on 16 vCPUs (AMD EPYC).", "r²SCAN relaxation in our DFT code (227 atoms): 395 s on 60 vCPUs (Intel Xeon).", "r²SCAN single point in our DFT code (227 atoms): 538 s on 60 vCPUs (Intel Xeon).", "r²SCAN relaxation in our DFT code (193 atoms): 598 s on 16 vCPUs (Intel Xeon).", "r²SCAN single point in our DFT code (193 atoms): 208 s on 60 vCPUs (AMD EPYC)."]}